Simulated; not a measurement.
{"formula": "Mg4Sb2O9", "space_group": "P-3c1", "property": "point defect", "of": {"defect": "W on Sb's site"}, "method": {"name": "DD-RSH-CAM supercell at one k-point, with the atoms held where r²SCAN left them after a search in PBEsol, and corrected for its size", "program": "Our DFT code for the hybrid's energies, with VASP 6.6.1 for the search and the defect's orbitals, our DFT code for the band gap and the permittivities, and pydefect 0.10.1 for the correction", "known_error": "Seventeen donors' levels were 0.19 eV from measured ones on average, but the six deeper than 0.1 eV were 0.4 off and the worst 1.7. Those checks against measurement, and any on this hybrid's levels in the notes, took its energies from VASP, and weren't repeated with our DFT code's, which are used here."}, "notes": ["Charges from +1 to −1 were calculated, in a supercell of 120 atoms whose images lie 10.3 Å apart. There, at one mean-value k-point, away from Γ, VASP relaxed twelve defect structures with PBEsol, and then, with r²SCAN, the best at each charge that the defect held. A relaxation stops, often at its first step in the second functional, once it is predicted to gain under 4 meV more in the first or 8 meV in the second, and that gain is counted. One that runs out of steps may have up to 50 meV left. The size correction (after Kumagai and Oba) uses a static permittivity of 8.3 to 11.1 by axis.", "Only the nearest neighbours are listed, so longer bonds may be left out.", "In our tests on nine oxides of Zn, Cd or main-group metals, DD-RSH-CAM's gap was always wider than the measured one, by 0.7 eV on average. So this gap may be too wide, and levels may lie nearer one edge or both than is given.", "Spin–orbit coupling is left out, though it is strong in the 5d shell of W, so any level or spin that involves that shell is less sure.", "The remaining notes are on the crystal's structure and ground state.", "The gap in r²SCAN is typically 20 to 30% too narrow, by our tests."], "caution": "Some of these results are doubtful; see the notes after them.", "structure": {"cell": {"a": 5.169, "c": 13.962}, "sites": [["Mg", "4d", "1/3", "2/3", 0.0175], ["Mg", "4d", "1/3", "2/3", 0.3131], ["Sb", "4c", 0, 0, 0.1441], ["O", "6f", 0.2864, 0, 0.25], ["O", "12g", 0.0288, 0.3525, 0.9144]], "relaxed_in": "r²SCAN", "starting_structure": "a calculated one from the Alexandria database"}, "values": {"host_band_gap_eV": 6.66, "stable_charges": [1, 0], "further_charges_may_be_stable": true, "transition_levels": [{"charges": "+1/0", "above_valence_band_eV": 5.14, "below_conduction_band_eV": 1.51}]}, "ground_state": {"method": "r²SCAN", "program": "our DFT code", "energy_above_hull_meV_per_atom": 0, "magnetic_order": "none"}, "notes_on_the_results": {"notes": ["VASP then ran DD-RSH-CAM on four of the defect's structures and on the perfect cell, with the atoms held. Those are the states that were stable in r²SCAN or might become so, with any other spin that lay lowest in PBEsol but that neither of the two could hold, and the hybrid hasn't tested any other charge. The valence-band top is the perfect cell's highest level, moved by r²SCAN's step from its k-point to the true top, and the gap of 6.7 eV is DD-RSH-CAM's by our DFT code. These values leave out spin–orbit coupling, which hardly changes the ground state's gap. DD-RSH-CAM's share of exact exchange falls from 100% at short range to 30% at long range, which is the inverse of the crystal's electronic permittivity, and is half way between at 0.3 Å. Our DFT code then ran each of VASP's DD-RSH-CAM supercells again, with its own PAW files, starting from VASP's spins, and sought no other spin. The hybrid's energies and forces, the potentials for its size corrections and the perfect cell's levels are all our DFT code's. VASP's runs give only the shapes and heights of the defect's orbitals, which decide whether a state counts, and the atoms' shares of the spin.", "As the Fermi level rises through the gap, the defect's charge goes from +1 to 0. (+1/0) lies 5.14 eV above the valence-band top and 1.51 eV below the conduction-band bottom. No negative state was found to be stable in the gap (but no starting structure put a second electron into the first one's distortion).", "Counting from the valence-band top, the study from r²SCAN's energies, in HSE06's gap of 4.8 eV, has (+1/0) at 3.43 eV. That puts (+1/0) 1.39 eV below HSE06's conduction-band bottom. That study's energy at a charge of 0 isn't plain r²SCAN's, whose self-interaction tends to spread a carrier. The trapped electron's energy is taken from its orbital, as calculated in the same structure without that carrier. Not all of that study's levels are settled. That study's figures are by VASP.", "At a charge of +1, it has 6 O at 1.83 to 2.09 Å, where Sb had 6 O at 1.93 to 2.09 Å. At a charge of 0, with one unpaired electron and 83% of the atoms' spin on one W, it has 6 O at 1.83 to 2.14 Å, where Sb had 6 O at 1.93 to 2.09 Å.", "At a charge of +1, DD-RSH-CAM leaves a force of 0.9 eV/Å, net of any in the perfect cell, on an atom, so that state might gain up to some tenths of an eV by relaxing. With self-interaction taken out, the study in r²SCAN traps an electron 1.39 eV from the conduction-band bottom, at a charge of 0. Methods can differ by half an eV or more on such a carrier, even on one structure.", "Where W has a partly filled d or f shell, its levels are less sure, since its structures and spins come from semilocal functionals, and a hybrid too can misplace such a shell. At a charge of −1 the extra electrons spread widely from each of the search's usual starting structures that settled in PBEsol, whose conduction band lies too low. So four distorted starting structures were relaxed again at a k-point where that band lies 0.70 eV higher. The lowest structure that kept those electrons localised was relaxed in r²SCAN at the usual k-point, and kept them there too."]}, "run_times": {"this_property": ["Our DFT code, r²SCAN DFPT permittivity and Born charges with their ground state (30 atoms, 36 k-points, further k-points of its own for the field's response): 43 s on 16 vCPUs (AMD EPYC).", "Our DFT code, RPA@r²SCAN dielectric matrix at one q-point with its ground state (30 atoms, 4 k-points, 1,348 empty bands, 150 eV screening cutoff): 46 s on 16 vCPUs (Intel Xeon).", "Our DFT code, DD-RSH-CAM single point (30 atoms, 36 k-points): 73 s on 16 vCPUs (Intel Xeon).", "Our DFT code, HSE06 single point (30 atoms, 36 k-points): 46 s on 16 vCPUs (AMD EPYC).", "Our DFT code, r²SCAN single point with band energies (30 atoms, 72 k-points, bands at 4 k-points): 16 s on 4 vCPUs (AMD EPYC).", "Our DFT code, r²SCAN DFPT Γ-point phonons, permittivity and Born charges with their ground state (30 atoms, 36 k-points, further k-points of its own for the field's response): 64 s on 16 vCPUs (AMD EPYC).", "pydefect, finite-size charge corrections, 19 runs: 2 to 6 s each on 4 vCPUs, summing to 57 s.", "pydefect, finite-size charge corrections, 2 runs: 2 to 4 s each on 16 vCPUs (AMD EPYC).", "Our DFT code, DD-RSH-CAM single point of a supercell, 5 runs (120 atoms, 1 k-point): from 7.1 min to 74 min (spin-polarised) on 4 vCPUs (Intel Xeon), summing to 2.9 h.", "Its runs, timed or not, include those on the perfect crystal, and the semilocal search for the defect's structures."]}}